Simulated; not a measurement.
{"material": "amorphous SiO₂/largely crystalline HfO₂ with an oxide layer of 75% Pm and 25% Eu", "family": "dipole layers between amorphous silica and largely crystalline hafnia", "design": {"dopant": "Eu", "codopant": "Pm", "share": 75}, "added_cations_1e14_per_cm2": {"Eu": 1.81, "Pm": 5.44}, "method": "Learned potentials made this structure. NEP89 quenched the two films, and PET-MAD relaxed them, and then, with every mass set to 25 u, melted the middle of the stack at 5000 K, held it at 3200 K for 4.5 ps, cooled it to 1400 K in 9 ps and then to 100 K, and relaxed it. r²SCAN in VASP at 420 eV (PAW, Γ point, dipole correction) then relaxed it for up to 12 steps, towards 0.12 eV/Å. Atoms tagged 0 stayed where the potentials put them, and those tagged 2 moved as one body. A threshold shift is the vacuum step of a blank, which is the same stack with a layer of HfO₂, less this stack's. The learned potential is poor for open 4f shells, so it melted Y in place of Eu, and only the DFT relaxation tells the two apart. There Eu is trivalent, with its 4f electrons held in the core, so their levels are left out of the gap. The learned potential is poor for open 4f shells, so it melted La in place of Pm, and only the DFT relaxation tells the two apart. There Pm is trivalent, with its 4f electrons held in the core, so their levels are left out of the gap. Our DFT code has no PAW file of Eu, Gd or Yb with 4f in the core, so VASP calculated these cells. The undoped ones are our DFT code's.", "check_against_measurements": "This method missed its check: for six elements, differences between mean shifts were 0.32 V off, where 0.25 was allowed and predicting no change gives 0.44. That supports a large change's direction, and not its size. The other quantities are unchecked. No measured shift was compared for Eu. No measured shift was compared for Pm.", "limits": "There is no silicon channel, gate metal or fixed charge, and the layer was put at the interface by hand. The potentials have no explicit long-range electrostatics. PET-MAD's energies favour large dipoles more than r²SCAN's do, so it probably exaggerates differences between layers. The slab's free faces can set its gap. The melt's height is fixed by an assumed volume for each oxide, which the added thickness mostly repeats.", "note": "This is one small glass. Its step scatters from glass to glass by 0.6 to 1.2 V, depending on the layer, so only the mean of many is a prediction. A state's shares are of its weight inside VASP's PAW spheres, and another division would give other shares.", "caution": "Some of these results are doubtful; see the notes after them.", "zero_of_the_shifts": "The blank only adds HfO₂ to HfO₂, which should shift nothing, yet its vacuum step lies 0.26 ± 0.05 V from that of the stack with no layer, for an unknown cause. So the zero of these shifts is unsure by about that much, and those from the blank were mostly more negative than the measured ones.", "threshold_shift_of_all_cells_V": {"mean": -0.5, "standard_error": 0.063, "cells": 128, "mean_from_the_stack_with_no_layer": -0.236}, "r2SCAN": {"vacuum_step_hafnia_less_silica_eV": -2.213, "slab_gap_eV": 3.583, "highest_filled_state_shares": {"O": 0.95, "Si": 0.01, "Hf": 0.01, "Eu": 0.01, "Pm": 0.02}, "lowest_empty_state_shares": {"O": 0.14, "Si": 0.0, "Hf": 0.86, "Eu": 0.0, "Pm": 0.01}, "threshold_shift_V": 1.197, "largest_force_left_eV_per_angstrom": 0.863, "dopants": {"Eu": {"effective_coordination_number": 5.63, "oxygen_bond_angstrom": 2.326, "share_of_its_oxygens_on_Si": 0.62, "share_of_its_oxygens_on_Hf": 0.54}, "Pm": {"effective_coordination_number": 5.82, "oxygen_bond_angstrom": 2.385, "share_of_its_oxygens_on_Si": 0.81, "share_of_its_oxygens_on_Hf": 0.27}}, "Si_O_Si_bridges": 38, "oxygens_on_one_Si": 20, "O_O_bonds": 0}, "structure_from_the_learned_potentials": {"cell_angstrom": [10.5, 10.5, 29.0], "elements": "O Si O O O Si Si Si Si O O Si O O O O Si O O O O O O Si O Si O O O O O Si O O O O Si O O Si O O Si O Si Si O O O Si Si Si Si O Si Si O Si O O O Si Si O O O O O O O O O O Hf O O O Hf Hf Hf O O O Hf O O O O Hf Hf Hf Hf O Hf Hf O O O O O Hf Hf O O O Hf Hf Hf O O O O O O O Hf O O O O O O O Hf O O Hf Hf Hf O O Hf O O O O Hf O O O O O O Hf O Eu Pm O Pm O O O Pm O O Pm O O Pm Pm O O O Eu", "tags": "10011101111111000001100011010111011110101011100001010001110100000111000122221112212121111111212211222121222122221112111221121212211122112211221211111111111111111111", "positions_angstrom": [[10.131, 7.788, 14.017], [4.524, 10.298, 5.706], [1.972, 4.996, 6.252], [3.296, 0.007, 9.797], [5.004, 6.346, 9.186], [9.501, 9.064, 14.807], [3.104, 3.962, 6.822], [2.807, 6.572, 15.301], [7.313, 6.992, 11.696], [8.523, 4.652, 15.712], [7.442, 7.106, 13.293], [0.194, 0.432, 12.776], [3.252, 7.102, 11.049], [9.707, 6.291, 10.08], [4.598, 0.019, 7.344], [3.506, 0.895, 5.043], [0.924, 6.164, 6.717], [7.426, 4.479, 6.099], [9.435, 8.549, 8.416], [1.545, 5.806, 14.647], [8.027, 8.29, 10.981], [1.912, 10.171, 6.647], [0.801, 6.593, 8.286], [9.848, 1.529, 6.05], [1.639, 10.432, 12.114], [7.926, 3.85, 14.352], [3.828, 8.836, 5.482], [0.119, 10.314, 14.339], [4.62, 3.964, 6.155], [3.874, 3.057, 14.252], [5.226, 3.323, 16.552], [10.408, 7.523, 9.269], [3.237, 8.404, 8.0], [9.355, 3.686, 10.77], [0.982, 4.485, 12.084], [3.429, 1.904, 11.724], [3.146, 0.342, 11.419], [7.57, 10.186, 7.299], [6.496, 4.577, 14.13], [2.565, 8.672, 6.526], [6.945, 0.081, 11.917], [9.697, 3.078, 6.457], [10.165, 3.58, 12.18], [5.691, 7.299, 11.601], [4.662, 7.415, 10.334], [2.15, 1.126, 5.926], [9.974, 0.565, 7.363], [9.91, 5.659, 6.333], [6.497, 2.114, 6.686], [4.757, 4.758, 9.12], [7.138, 0.727, 6.116], [8.187, 9.917, 11.139], [8.919, 4.444, 6.805], [8.658, 4.427, 8.423], [4.135, 9.626, 8.629], [8.776, 4.98, 9.966], [5.141, 8.82, 9.602], [3.819, 3.646, 15.752], [6.092, 4.233, 8.301], [9.543, 10.117, 12.03], [2.488, 2.455, 6.822], [8.942, 10.105, 8.181], [6.124, 3.7, 6.758], [1.508, 7.546, 6.043], [8.492, 1.073, 5.271], [7.519, 2.269, 14.395], [8.531, 0.096, 9.684], [7.514, 5.592, 10.845], [3.309, 4.565, 8.287], [6.03, 0.002, 5.17], [0.724, 1.404, 5.193], [4.644, 4.117, 10.573], [3.742, 2.758, 22.139], [5.493, 3.874, 22.421], [0.246, 5.285, 21.939], [5.486, 5.245, 23.89], [1.797, 6.568, 19.707], [7.289, 0.273, 19.78], [7.418, 5.448, 19.874], [7.245, 1.292, 23.53], [7.243, 0.035, 21.948], [2.547, 2.881, 16.442], [1.992, 10.495, 23.902], [5.45, 2.931, 18.65], [7.24, 8.009, 22.131], [5.546, 9.42, 20.133], [2.194, 9.369, 20.244], [4.195, 7.033, 18.895], [2.228, 8.101, 18.51], [3.818, 0.291, 19.861], [0.111, 5.349, 19.692], [2.013, 2.735, 18.55], [3.731, 5.285, 21.939], [8.876, 2.797, 18.186], [8.996, 3.873, 22.424], [8.989, 5.248, 23.891], [2.08, 1.448, 20.194], [5.505, 4.453, 20.232], [8.998, 10.496, 23.9], [5.493, 10.496, 23.904], [5.49, 9.126, 22.431], [3.54, 5.424, 19.902], [3.74, 0.034, 21.947], [7.208, 4.175, 18.263], [0.245, 2.758, 22.141], [3.736, 6.536, 23.524], [1.993, 3.876, 22.427], [0.427, 0.17, 19.709], [0.244, 0.036, 21.943], [0.239, 8.01, 22.134], [5.496, 2.438, 23.95], [1.985, 7.689, 23.954], [0.371, 8.951, 18.554], [9.132, 1.811, 16.625], [5.512, 1.524, 20.189], [3.744, 1.289, 23.53], [8.008, 9.666, 14.661], [8.939, 4.116, 20.239], [7.344, 9.518, 18.096], [1.996, 2.438, 23.957], [5.491, 7.686, 23.952], [9.039, 6.692, 20.105], [9.18, 1.344, 19.587], [7.238, 6.539, 23.52], [0.231, 3.742, 18.328], [7.236, 5.284, 21.935], [5.583, 8.361, 18.142], [8.991, 9.126, 22.427], [0.245, 1.287, 23.531], [9.452, 8.378, 16.343], [5.208, 0.357, 15.146], [9.017, 8.073, 18.487], [7.247, 2.759, 22.136], [8.986, 7.688, 23.951], [10.087, 6.336, 17.909], [1.891, 4.132, 20.288], [1.989, 9.126, 22.427], [3.738, 8.009, 22.14], [3.9, 1.549, 18.216], [3.664, 4.081, 18.494], [1.99, 5.246, 23.901], [8.994, 2.439, 23.957], [8.913, 9.391, 20.209], [0.239, 6.54, 23.524], [0.061, 2.029, 12.59], [7.372, 0.77, 16.006], [6.347, 5.563, 16.188], [9.152, 4.135, 13.322], [3.146, 0.547, 16.201], [0.733, 8.34, 10.344], [1.198, 0.942, 17.947], [7.038, 6.914, 18.482], [5.679, 8.612, 13.804], [3.824, 5.32, 15.782], [5.623, 7.855, 16.251], [1.459, 7.748, 12.308], [4.184, 10.042, 12.396], [3.743, 9.505, 18.061], [3.195, 4.231, 12.224], [5.564, 1.588, 13.002], [2.254, 7.405, 16.613], [6.985, 1.617, 18.17], [3.494, 7.516, 14.194], [10.171, 6.231, 15.653]]}, "structure_after_r2SCAN": {"cell_angstrom": [10.5, 10.5, 29.0], "elements": "O Si O O O Si Si Si Si O O Si O O O O Si O O O O O O Si O Si O O O O O Si O O O O Si O O Si O O Si O Si Si O O O Si Si Si Si O Si Si O Si O O O Si Si O O O O O O O O O O Hf O O O Hf Hf Hf O O O Hf O O O O Hf Hf Hf Hf O Hf Hf O O O O O Hf Hf O O O Hf Hf Hf O O O O O O O Hf O O O O O O O Hf O O Hf Hf Hf O O Hf O O O O Hf O O O O O O Hf O Eu Pm O Pm O O O Pm O O Pm O O Pm Pm O O O Eu", "tags": "10011101111111000001100011010111011110101011100001010001110100000111000122221112212121111111212211222121222122221112111221121212211122112211221211111111111111111111", "positions_angstrom": [[10.338, 7.884, 13.45], [4.524, 10.298, 5.706], [1.972, 4.996, 6.252], [3.325, 0.142, 9.663], [5.044, 6.376, 9.128], [9.69, 9.138, 14.276], [3.104, 3.962, 6.822], [3.199, 7.026, 14.711], [7.33, 7.067, 11.75], [8.768, 4.782, 15.416], [7.441, 7.218, 13.369], [0.352, 0.612, 12.537], [3.331, 6.973, 11.023], [9.655, 6.34, 10.046], [4.598, 0.019, 7.344], [3.506, 0.895, 5.043], [0.924, 6.164, 6.717], [7.426, 4.479, 6.099], [9.435, 8.549, 8.416], [2.097, 6.23, 13.774], [8.037, 8.42, 11.128], [1.912, 10.171, 6.647], [0.801, 6.593, 8.286], [9.848, 1.529, 6.05], [1.787, 10.646, 11.88], [8.345, 4.016, 13.954], [3.828, 8.836, 5.482], [0.336, 10.383, 14.031], [4.62, 3.964, 6.155], [4.304, 3.563, 13.645], [5.703, 3.868, 15.89], [10.424, 7.534, 9.256], [3.237, 8.404, 8.0], [9.091, 3.721, 10.82], [1.108, 4.449, 11.299], [3.389, 2.269, 11.446], [3.242, 0.705, 11.208], [7.57, 10.186, 7.299], [6.957, 4.696, 13.518], [2.565, 8.672, 6.526], [7.016, 0.286, 11.84], [9.697, 3.078, 6.457], [10.339, 3.688, 11.886], [5.716, 7.406, 11.62], [4.725, 7.398, 10.314], [2.15, 1.126, 5.926], [9.974, 0.565, 7.363], [9.91, 5.659, 6.333], [6.497, 2.114, 6.686], [4.785, 4.778, 9.094], [7.138, 0.727, 6.116], [8.24, 10.051, 11.105], [8.919, 4.444, 6.805], [8.658, 4.427, 8.423], [4.135, 9.626, 8.629], [8.697, 5.051, 9.936], [5.108, 8.85, 9.654], [4.29, 4.149, 15.14], [6.092, 4.233, 8.301], [9.69, 10.326, 11.801], [2.488, 2.455, 6.822], [8.942, 10.105, 8.181], [6.124, 3.7, 6.758], [1.508, 7.546, 6.043], [8.492, 1.073, 5.271], [7.97, 2.462, 13.696], [8.486, 0.155, 9.622], [7.465, 5.732, 10.809], [3.309, 4.565, 8.287], [6.03, 0.002, 5.17], [0.724, 1.404, 5.193], [4.842, 4.198, 10.575], [4.185, 3.252, 21.379], [5.935, 4.369, 21.66], [0.688, 5.779, 21.178], [5.928, 5.74, 23.129], [2.208, 7.013, 19.008], [7.763, 0.779, 19.035], [7.858, 5.895, 19.139], [7.688, 1.786, 22.77], [7.686, 0.529, 21.188], [2.976, 3.387, 15.757], [2.434, 10.989, 23.142], [5.904, 3.429, 17.938], [7.682, 8.503, 21.371], [5.956, 9.897, 19.401], [2.612, 9.828, 19.503], [4.584, 7.526, 18.213], [2.627, 8.536, 17.82], [4.253, 0.759, 19.111], [0.544, 5.755, 18.995], [2.458, 3.2, 17.84], [4.173, 5.78, 21.179], [9.284, 3.298, 17.309], [9.439, 4.367, 21.663], [9.432, 5.742, 23.13], [2.512, 1.9, 19.444], [5.918, 4.936, 19.52], [9.44, 10.99, 23.14], [5.936, 10.99, 23.143], [5.933, 9.62, 21.67], [3.963, 5.894, 19.163], [4.182, 0.528, 21.186], [7.607, 4.608, 17.636], [0.688, 3.252, 21.381], [4.179, 7.031, 22.764], [2.436, 4.37, 21.667], [0.842, 0.63, 18.925], [0.687, 0.53, 21.182], [0.681, 8.504, 21.374], [5.939, 2.932, 23.19], [2.428, 8.183, 23.194], [0.769, 9.384, 17.788], [9.593, 2.116, 15.894], [5.947, 1.986, 19.446], [4.187, 1.783, 22.77], [8.231, 9.788, 14.114], [9.394, 4.57, 19.523], [7.774, 9.97, 17.421], [2.438, 2.932, 23.197], [5.933, 8.18, 23.192], [9.47, 7.148, 19.448], [9.633, 1.812, 18.777], [7.68, 7.033, 22.759], [0.675, 4.16, 17.564], [7.678, 5.778, 21.174], [6.002, 8.804, 17.48], [9.433, 9.62, 21.666], [0.687, 1.781, 22.77], [9.663, 8.438, 15.762], [5.549, 0.885, 14.562], [9.418, 8.457, 17.85], [7.689, 3.253, 21.376], [9.429, 8.182, 23.191], [10.416, 6.644, 17.293], [2.333, 4.58, 19.55], [2.431, 9.62, 21.667], [4.181, 8.503, 21.38], [4.343, 2.022, 17.491], [4.092, 4.55, 17.77], [2.432, 5.74, 23.141], [9.437, 2.933, 23.197], [9.366, 9.879, 19.493], [0.681, 7.034, 22.764], [0.212, 2.192, 12.429], [7.748, 1.04, 15.378], [6.777, 6.154, 15.243], [9.787, 4.485, 13.25], [3.52, 1.041, 15.572], [0.799, 8.38, 10.259], [1.666, 1.381, 17.203], [7.439, 7.375, 17.799], [5.868, 9.249, 13.366], [4.308, 5.836, 15.079], [5.962, 8.346, 15.607], [1.775, 8.177, 12.147], [4.357, 10.545, 12.168], [4.12, 9.951, 17.308], [3.161, 4.624, 11.935], [5.777, 2.199, 12.417], [2.435, 7.522, 16.069], [7.431, 2.1, 17.449], [3.723, 8.28, 13.859], [10.618, 6.283, 15.06]]}, "notes_on_the_results": {"known_limit": "Where our DFT code holds a lanthanide's 4f shell in the core, it uses pslibrary's PAW files with an added f projector. That projector was set by agreement with VASP, so a repeat in VASP isn't wholly independent. "}, "run_times": ["melt and quench of 2 cells with the learned potential PET-MAD, 64 runs (164 atoms): 1,916 to 7,999 s each on 4 vCPUs (AMD EPYC, Intel Xeon).", "r²SCAN relaxation in VASP, 128 runs (164 atoms): 861 to 7,116 s each on 16 vCPUs (AMD EPYC, Intel Xeon).", "HSE06 single point in VASP, 4 runs (164 atoms): 1,146 to 2,007 s each on 16 vCPUs (AMD EPYC)."]}